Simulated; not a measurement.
{"formula": "Rh5Ir", "space_group": "Cmmm", "property": "Mössbauer parameters", "of": {"nucleus": "193Ir"}, "method": {"name": "r²SCAN", "program": "dft", "known_error": "These runs use's own PAW data, which differ from the ground state's."}, "notes": ["Spin–orbit coupling is left out, which can move the gradients at and beside Ir. In our tests it moved some heavy elements' by next to nothing, and Bi's in Bi₂Se₃ by over half.", "Where the asymmetry is near 1, the signs and Vzz's axis say little."], "values": {"sites": {"Ir": {"isomer_shift_mm_per_s": 0.73, "quadrupole_splitting_mm_per_s": 0.1, "Vzz_1e21_V_per_m2": 0.55, "asymmetry": 0.9, "Vzz_axis": "along c"}}}, "structure": {"cell": {"a": 3.807, "b": 11.42, "c": 3.808}, "sites": [["Rh", "2a", 0, 0, 0], ["Rh", "4i", 0, 0.3334, 0], ["Rh", "4j", 0, 0.1648, 0.5], ["Ir", "2c", 0.5, 0, 0.5]], "relaxed_in": "r²SCAN", "starting_structure": "a calculated one from the Alexandria database"}, "ground_state": {"method": "r²SCAN", "program": "dft", "energy_above_hull_meV_per_atom": 4, "magnetic_order": "none"}, "notes_on_the_results": {"notes": ["The parameters are for atoms at rest. Velocities are for the γ ray of 73 keV. The splitting has the sign of eQVzz, for the ground level's tabulated quadrupole moment Q of +751 mb (Stone, IAEA, INDC(NDS)-0833, 2021).", "At Ir, a coarser mesh of k-points changes the quadrupole splitting by 0.01 mm/s.", "By Löwdin's projections in the DFT code, Ir's d orbitals hold 7.81 electrons, and dxy + dx²−y² − (dxz + dyz)/2 − dz² is −0.01, with z along the axis of Vzz. These counts move charge from anions to cations, so they compare only between sites with like neighbours, and to about 0.03 electron. A positive imbalance makes Vzz more positive, but uneven p orbitals, which aren't counted, often outweigh it.", "The isomer shift is against Ir metal, from the density at the nucleus by a straight line that is fitted to the measured shifts of 7 sites. So few sites make the known error itself unsure, and five of them are complex ions, which we calculated in salts of our own choice."]}, "run_times": {"this_property": ["r²SCAN single point with electric field gradients (6 atoms, 4,500 k-points): 96 s on 4 vCPUs (Intel Xeon).", "r²SCAN single point with electric field gradients on a coarser k-mesh as a check (6 atoms, 2,304 k-points): 42 s on 4 vCPUs (Intel Xeon).", "r²SCAN single point (6 atoms, 972 k-points): 28 s on 4 vCPUs (Intel Xeon).", "Together these used 11 vCPU-minutes."]}}